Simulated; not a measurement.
{"formula": "PuZrH4", "space_group": "P4/mmm", "property": "relaxed structure and formation energy", "method": {"name": "r²SCAN", "program": "dft", "known_error": "On compounds of Pa to Cm in our tests, with or without rVV10, it missed over 50 measured formation enthalpies by 0.07 to 0.08 eV per atom and 147 volumes by 2.2% on average."}, "notes": ["A learned potential took the relaxation's first steps, and DFT finished it. No distortion of lower symmetry was looked for, except any that an order of spins or orbitals brings, so the crystal may be unstable against one.", "The values with spin–orbit coupling rest on a further run, with no atom moved and the spins started along c. All the others leave it out. With Pa to Cm we haven't tested the coupling's effect on the formation energy against measurement, and it can differ much between functionals and between programs.", "The hull is built from a list of measured and predicted phases of these elements, in the same method. Most of those were relaxed by a learned potential and then loosely by DFT, which in a few left the potential's cell as it was.", "In our tests the cohesive energies of 22 transition metals missed by 0.4 eV per atom on average, and a compound carries its elements' errors in proportion.", "In our tests the cohesive energies of Th to Cm missed by up to 1 eV per atom.", "The density takes Pu's mass number as 244.", "The states at the Fermi level are averaged over about 0.1 eV.", "The formation energy leaves out zero-point energy, which matters with so much hydrogen.", "Our list of phases has no other structure of this formula, so none was compared.", "A partly filled 5f shell has several states in r²SCAN, and a calculation can end in one that is up to 0.1 eV per atom above the lowest, with another gap and another ranking of the magnetic orders. In our tests, r²SCAN's volumes for metals with moments on plutonium ran from 6% too small to 10% too large.", "The moments on plutonium are the spins alone, without the orbital moment, which opposes the spin and is usually as large or larger. The real moments on plutonium, and their order, may be quite different, and in many such metals they vanish. With five 5f electrons plutonium's real moment is about 1 μB at most, and with six it is zero, so a larger spin here doesn't mean a larger real moment.", "Plutonium has no stable isotope, so this crystal is radioactive.", "r²SCAN can give a metal moments that are too large, or that the real one lacks, and can choose the wrong order."], "caution": "Some of these results are doubtful; see the notes after them.", "structure": {"cell": {"a": 3.461, "c": 5.364}, "sites": [["Pu", "1a", 0, 0, 0], ["Zr", "1d", 0.5, 0.5, 0.5], ["H", "4i", 0, 0.5, 0.2824]], "relaxed_in": "r²SCAN", "before_relaxation": {"source": "a calculated one from the Alexandria database", "space_group": "P4/mmm", "cell": {"a": 3.409, "c": 5.416}, "sites": [["Pu", "1a", 0, 0, 0], ["Zr", "1d", 0.5, 0.5, 0.5], ["H", "4i", 0, 0.5, 0.2801]]}}, "values": {"formation_energy_eV_per_atom": -0.597, "energy_above_hull_meV_per_atom": 39, "cohesive_energy_eV_per_atom": 3.64, "band_gap_eV": 0.0, "states_at_fermi_level_per_eV_per_atom": 0.26, "unenhanced_sommerfeld_coefficient_mJ_per_K2_per_mol_of_atoms": 0.61, "density_g_per_cm3": 8.77, "volume_Å3_per_atom": 10.71, "magnetic_order": "antiferromagnetic", "kind_of_order_is_decided_in_this_method": true, "net_moment_μB_per_formula_unit": 0.0, "formation_energy_with_spin_orbit_eV_per_atom": -0.591, "band_gap_with_spin_orbit_eV": 0.0, "states_at_fermi_level_with_spin_orbit_per_eV_per_atom": 0.29, "dimensions_of_bonding": 3, "is_polar": false, "nearest_neighbours_Å": {"Zr–H": 2.09, "Pu–H": 2.3}, "neighbours": {"Pu": "8 H at 2.30 Å, 4 Pu at 3.46 Å and 8 Zr at 3.63 Å [distorted PuH₈ cube]", "Zr": "8 H at 2.09 Å, 4 Zr at 3.46 Å and 8 Pu at 3.63 Å [ZrH₈ cube]", "H": "2 Zr at 2.09 Å (112° apart) and 2 Pu at 2.30 Å"}, "lowest_mixture_of_other_formulas": [{"formula": "PuH2", "space_group": "Fm-3m", "share_of_atoms": 0.5, "formation_energy_eV_per_atom": -0.638, "structure_is_from": "the Materials Project"}, {"formula": "ZrH2", "space_group": "I4/mmm", "share_of_atoms": 0.5, "formation_energy_eV_per_atom": -0.633, "structure_is_from": "the Materials Project"}], "energy_above_that_mixture_meV_per_atom": 39}, "notes_on_the_results": {"notes": ["Through its 8 H, Pu shares edges with 4 Pu and 8 Zr. Through its 8 H, Zr shares edges with 8 Pu and 4 Zr.", "The formation energy is relative to distorted δ-Pu (not its usual form, antiferromagnetic in r²SCAN, unlike the real metal), ω-Zr (lower in r²SCAN than its usual form) and H₂ molecules.", "In its magnetic order, a distortion strains the crystal by up to 0.6% and shifts atoms by up to 0.02 Å, which is averaged out in the structure that is given.", "It has no gap, as the valence and conduction bands overlap, by at least 0.28 eV. DFT can miss strong correlation in the 5f bands of plutonium, so the real states at the Fermi level may be quite different.", "With spin–orbit coupling it has no gap, as the valence and conduction bands overlap by at least 0.20 eV. Without it there is none, as they overlap by at least 0.28 eV. The two overlaps come from different k-points, so a change in them needn't all be the coupling's."]}, "run_times": {"relaxation_and_ground_state": ["The learned potential PET-OMat, first guess at the structure, which DFT may not use (6 atoms): 10 s on 4 vCPUs (AMD EPYC).", "r²SCAN single point, 11 runs (spin-polarised): from 15 s (6 atoms, 150 k-points) to 65 s (12 atoms, 320 k-points, light settings) on 4 vCPUs (Intel Xeon), summing to 6.2 min.", "r²SCAN single point, 3 runs (spin-polarised): from 12 s (12 atoms, 384 k-points, light settings) to 23 s (24 atoms, 200 k-points, light settings) on 16 vCPUs (Intel Xeon), summing to 51 s.", "r²SCAN relaxation, 4 runs (spin-polarised): from 22 s (6 atoms, 640 k-points, 6 steps) to 41 s (12 atoms, 280 k-points, 7 steps) on 16 vCPUs (Intel Xeon), summing to 1.9 min.", "r²SCAN single point with band energies, 4 runs (12 atoms, 700 k-points, spin-polarised): from 16 s (bands at 17 k-points) to 62 s (bands at 936 k-points) on 16 vCPUs (Intel Xeon), summing to 2.0 min.", "r²SCAN single point with density of states (12 atoms, 250 k-points, 2,000-point k-mesh for the density of states, spin-polarised): 10 s on 16 vCPUs (Intel Xeon).", "r²SCAN+SOC single point with density of states (12 atoms, 250 k-points, 2,000-point k-mesh for the density of states): 3.8 min on 16 vCPUs (Intel Xeon).", "r²SCAN+SOC single point with band energies (12 atoms, 250 k-points, bands at 14 k-points): 86 s on 16 vCPUs (Intel Xeon).", "Together these used 3.2 vCPU-hours."]}}